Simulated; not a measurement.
{"formula": "MgCoPdO4", "space_group": "Imma", "property": "relaxed structure and formation energy", "method": {"name": "r²SCAN+U (U = 2.3 eV on Co)", "program": "dft", "known_error": "On oxides and halides with a U in our tests, it missed measured formation enthalpies by 0.03 eV per atom and volumes by 1% on average. Its competing phases and elements may have used any of our builds. Put on one zero, their energies agreed within 0.13 meV per atom in nine of ten, but about one magnetic run in fifty ended in another state."}, "notes": ["A learned potential took the relaxation's first steps, and DFT finished it. No distortion of lower symmetry was looked for, except any that an order of spins or orbitals brings, so the crystal may be unstable against one.", "The hull is built from a list of measured and predicted phases of these elements, in the same method. Most of those were relaxed by a learned potential and then loosely by DFT, which in a few left the potential's cell as it was.", "The energies of the metals with a U, and of O₂, F₂ and Cl₂, each have a shift that is fitted to measured formation enthalpies.", "A label such as O1 counts that element's sites, in the structure's order.", "Our list of phases has no other structure of this formula, so none was compared.", "Its gap is called direct or indirect in the zone of the magnetic cell, which is twice as large as the crystal's primitive cell and folds its bands.", "In our tests on oxides, the gap in r²SCAN with a U missed measured ones by 0.5 eV on average, and was about as often too wide as too narrow.", "r²SCAN+U can choose the wrong magnetic order, or give one to a crystal that really has none."], "caution": "Some of these results are doubtful; see the notes after them.", "values": {"formation_energy_eV_per_atom": -1.495, "energy_above_hull_meV_per_atom": 70, "band_gap_eV": 0.29, "gap_is_direct": true, "least_direct_gap_eV": 0.29, "density_g_per_cm3": 5.43, "volume_Å3_per_atom": 11.08, "magnetic_order": "antiferromagnetic", "kind_of_order_is_decided_in_this_method": true, "net_moment_μB_per_formula_unit": 0.0, "dimensions_of_bonding": 3, "is_polar": false, "nearest_neighbours_Å": {"Mg–O": 1.96, "Pd–O": 2.01, "Co–O": 2.04}, "neighbours": {"Mg": "4 O (2 at 1.96 and 2 at 2.03 Å) [MgO₄ tetrahedron, angles 104 to 111°]", "Co": "6 O (4 at 2.04 and 2 at 2.19 Å) [CoO₆ octahedron, angles 82 to 98°]", "Pd": "6 O (2 at 2.01 and 4 at 2.02 Å) [PdO₆ octahedron, angles 84 to 96°]", "O1": "1 Mg at 1.96 Å, 1 Pd at 2.01 Å and 2 Co at 2.04 Å", "O2": "2 Pd at 2.02 Å, 1 Mg at 2.03 Å and 1 Co at 2.19 Å"}, "shortest_distances_of_other_pairs_Å": {"Co–Co": 2.94, "Pd–Pd": 3.01, "Co–Pd": 3.04, "Mg–Pd": 3.47, "Mg–Co": 3.48, "Mg–Mg": 3.49}, "lowest_mixture_of_other_formulas": [{"formula": "MgPd3O6", "space_group": "Cmmm", "share_of_atoms": 0.39, "formation_energy_eV_per_atom": -1.142, "structure_is_by_analogy": true}, {"formula": "Co3O4", "space_group": "Fd-3m", "share_of_atoms": 0.333, "formation_energy_eV_per_atom": -1.309, "structure_is_from": "the Materials Project"}, {"formula": "Mg6PdO8", "space_group": "Fm-3m", "share_of_atoms": 0.26, "formation_energy_eV_per_atom": -2.589, "structure_is_by_analogy": true}, {"formula": "PdO", "space_group": "P4_2/mmc", "share_of_atoms": 0.017, "formation_energy_eV_per_atom": -0.66, "structure_is_from": "the Materials Project"}], "energy_above_that_mixture_meV_per_atom": 70}, "structure": {"cell": {"a": 5.886, "b": 6.019, "c": 8.754}, "sites": [["Mg", "4e", 0, 0.25, 0.6429], ["Co", "4c", 0.25, 0.25, 0.25], ["Pd", "4a", 0, 0, 0], ["O", "8h", 0, 0.0167, 0.229], ["O", "8i", 0.2288, 0.25, -0.0001]], "relaxed_in": "r²SCAN+U (U = 2.3 eV on Co)", "before_relaxation": {"source": "a calculated one from the Alexandria database", "space_group": "Imma", "cell": {"a": 5.934, "b": 6.102, "c": 8.851}, "sites": [["Mg", "4e", 0, 0.25, 0.6434], ["Co", "4c", 0.25, 0.25, 0.25], ["Pd", "4a", 0, 0, 0], ["O", "8h", 0, 0.0191, 0.2306], ["O", "8i", 0.2311, 0.25, 0.0014]]}}, "notes_on_the_results": {"notes": ["Through its 4 O, Mg shares corners with 6 Co and 6 Pd. Through its 6 O, Co shares edges with 2 Co and 4 Pd, and corners with 6 Mg. Through its 6 O, Pd shares edges with 4 Co and 2 Pd, and corners with 6 Mg.", "The formation energy is relative to hcp Mg, Co's fitted energy, fcc Pd (ferromagnetic in r²SCAN, unlike the real metal; the moments lower that metal by about 10 meV per Pd atom) and O₂'s fitted energy.", "Occupations of the d shells' natural orbitals, out of 1 for each spin, with U = 2.3 eV on Co: Co, majority 1.00 × 3, 0.99 × 2 and minority 0.97 × 2, 0.18, 0.10, 0.05.", "The electrons with a U may settle in several states, and this is the lowest that a search found in this cell."]}, "run_times": {"relaxation_and_ground_state": ["The learned potential PET-OMat, first guess at the structure, which DFT may not use (14 atoms): 7 s on 4 vCPUs (AMD EPYC).", "r²SCAN+U single point, 13 runs: from 6 s (14 atoms, 72 k-points, light settings) to 23 s (28 atoms, 36 k-points, spin-polarised, light settings) on 4 vCPUs (AMD EPYC), summing to 3.2 min.", "r²SCAN+U single point, 9 runs: from 9 s (14 atoms, 576 k-points) to 29 s (28 atoms, 144 k-points, spin-polarised) on 16 vCPUs (AMD EPYC), summing to 2.5 min.", "r²SCAN+U search for the lowest filling of the orbitals, 3 runs (spin-polarised, light settings): from 27 s (28 atoms, 8 k-points) to 2.2 min (14 atoms, 16 k-points) on 4 vCPUs (AMD EPYC), summing to 4.3 min.", "r²SCAN+U relaxation, 4 runs (14 atoms): from 11 s (5×5×5 k-mesh, 10 steps) to 22 s (245 k-points, spin-polarised, 6 steps) on 16 vCPUs (AMD EPYC), summing to 58 s.", "r²SCAN+U single point with band energies, 2 runs (28 atoms, 144 k-points, spin-polarised): 24 s (bands at 4 k-points) and 48 s (bands at 107 k-points) on 16 vCPUs (AMD EPYC).", "Together these used 1.8 vCPU-hours."]}}